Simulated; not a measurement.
{"formula": "Rb2NiBr2Cl2", "space_group": "Cmmm", "property": "band gap", "method": {"name": "HSE06, without phonons or spin–orbit coupling", "program": "dft", "known_error": "In our tests on 44 magnetic insulators of 3d metals, HSE06 missed the measured gap, mostly an edge of absorption, by 0.7 eV on average, and was usually too wide."}, "notes": ["Whether the gap is direct is judged in the zone of the magnetic cell, which is twice as large as the crystal's primitive cell and folds its bands.", "Excitations within a partly filled d shell can absorb light far below this gap.", "The remaining notes are on the crystal's structure and ground state.", "r²SCAN+U+rVV10 can choose the wrong magnetic order, or give one to a crystal that really has none."], "caution": "Some of these results are doubtful; see the notes after them.", "structure": {"cell": {"a": 9.976, "b": 11.123, "c": 4.267}, "sites": [["Rb", "4e", 0.25, 0.25, 0], ["Ni", "2c", 0.5, 0, 0.5], ["Br", "4h", 0.2541, 0, 0.5], ["Cl", "4j", 0, 0.2919, 0.5]], "relaxed_in": "r²SCAN+U+rVV10 (U = 2.4 eV on Ni)", "starting_structure": "a calculated one, made by putting other elements into a structure from the Materials Project or the Crystallography Open Database and relaxing it with the learned potential PET-OMat"}, "values": {"band_gap_eV": 2.88, "gap_type": "direct", "least_direct_gap_eV": 2.88, "sizes_of_the_largest_moments_within_atomic_spheres_μB": {"Ni": 1.66}}, "ground_state": {"method": "r²SCAN+U+rVV10", "program": "dft", "energy_above_hull_meV_per_atom": 147, "band_gap_eV": 2.01, "magnetic_order": "antiferromagnetic"}, "notes_on_the_results": {"notes": ["Those differ slightly, which adds to the error of any difference between the runs, and can by itself fail a check.", "HSE06 was started in more than one way, since it can stay in whichever state of an open shell it begins with.", "The run that is given began from the ground state's own filling of the orbitals, with a U on the d or f orbitals in its semilocal first stage alone.", "It ends 20 meV per atom below the state that HSE06 reaches from r²SCAN+U+rVV10's moments alone, on the same structure."]}, "run_times": {"this_property": ["HSE06 single point with band energies (14 atoms, 16 k-points, bands at 3 k-points, spin-polarised): 65 s on 16 vCPUs (Intel Xeon).", "PBEsol+U single point (14 atoms, 2×2×2 k-mesh, spin-polarised): 15 s on 4 vCPUs (Intel Xeon).", "HSE06 single point (14 atoms, 16 k-points, spin-polarised): 34 s on 16 vCPUs (Intel Xeon).", "HSE06 single point with band energies (14 atoms, 16 k-points, bands at 3 k-points, spin-polarised): 14 min on 16 vCPUs (Intel Xeon).", "Together these used 4.1 vCPU-hours."]}}